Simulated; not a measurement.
{"what": "Decomposition of cod in the gas", "formula": "C8H12", "abbreviations": {"cod": "1,5-cyclooctadiene, C8H12"}, "about": "The first step by which one uncharged molecule falls into two, in the gas, which competes with atomic layer deposition. Routes of several steps, chains of radicals, reactions between molecules and those on surfaces weren't searched, and any of them can be far faster. The molecule is a precursor, a co-reactant or a possible by-product of a cycle that deposits a conductor, and may never have been made. Formulas show which atoms are joined, and no multiple bonds.", "method": {"program": "The DFT code, in Gaussian basis sets, with all electrons and scalar relativity (X2C), but for the values that are marked as in plane waves.", "search": "The learned potential OrbMol-v2 searched each species' shapes, conformers and spins. It also ranked the breaking of every bond outside a ring, and the usual eliminations, in which an atom or group moves through a ring of up to six to another that then leaves. It sought the saddles of up to six with low products. DFT followed the loss of each ligand from a metal, and what the potential found likeliest of the rest. Retro-ene steps, those that break two bonds of a ring, and most within one alkyl group weren't searched.", "structures": "The lowest few forms of each low spin, and the saddles, were relaxed in PBE0-D3(BJ), which also gave the harmonic vibrations. That used x2c-TZVPPall on C and H, and the energies' basis on other atoms.", "energies": "Single points on those structures, each with a search for lower electronic states, in x2c-TZVPPall (quadruple zeta from K on) with added diffuse functions, and with no counterpoise correction. Open shells are unrestricted, and so is a singlet where that lowers it. Each species has the spin that is lowest in ωB97M-V, which is the main method, and a saddle has the molecule's. ωB97M(2) is a double hybrid, which can fail badly for a partly filled d shell.", "CCSD(T)": "On restricted Hartree–Fock orbitals, in x2c-TZVPPall, plus MP2's change on going to x2c-QZVPPall with added diffuse functions. Hf to Hg instead have cc-pwCVTZ-PP and cc-pwCVQZ-PP, with core potentials. The valence is correlated, with any shells just under it. It isn't extrapolated to a complete basis.", "plane_waves": "Four functionals that are used on metals' surfaces are shown for comparison, and enter no rate. They are PAW single points on the same structures and spins, with 10 Å or more between periodic images, and cutoffs centred on 510 or 570 eV. RPBE has no dispersion, and optB88-vdW is close kin to rev-vdW-DF2, so their agreement shows little.", "thermal_terms": "An ideal gas of rigid rotors with unscaled harmonic vibrations, in one conformer. The entropy of modes under about 100 cm⁻¹ is damped by Grimme's formula. All the methods share these terms, and the spin–orbit shift.", "charges_and_bond_orders": "Intrinsic charges come from the DFT code's own form of intrinsic atomic orbitals, and bond orders are Wiberg–Mayer indices in similar orbitals.", "rates": "A channel with a saddle has transition-state theory's rate, with no tunnelling. One without is a rough ceiling, as no path was calculated: the equilibrium constant, times the rate at which its products would rejoin at every collision of hard spheres 5 Å across. That ceiling and kT/h cap every channel. A barrier to rejoining, a change of spin or the need to line up can make the real rate lower by powers of ten. Each is then slowed to 100 Pa of N2 by Lindemann and Hinshelwood's formula, with strong collisions and harmonic states. They're forward rates alone, and an error of 10 kJ/mol changes one 8-fold at 300 °C. The shared entropies' error can be tenfold too, and isn't in the spread."}, "check_against_measurements": "A check on 9 measured activation energies (of β-hydride elimination from alkyls of B, Al and Ga, and of the decay of SiH4, Si2H6 and GeH4) missed its marks, as only 5 gave a saddle in PBE0. With ωB97M-V added for such saddles, 9 of the same cases give one, and ωB97M-V is off by a mean of 10 kJ/mol (6.3%), and most on Si2H6, whose saddle lies under its products. Its changes between like molecules are 83% off, and too few are clear for a verdict. On 36 measured main-group bond enthalpies (nearly all to H, halogens or alkyls, and none of them to Ga or In), ωB97M-V is off by a mean of 10 kJ/mol (3.1%), and passes the marks that were set beforehand. Those had too few cases like this molecule's fastest channel to check it. Against 5 measured rates of silanes' and aluminium alkyls' eliminations at high pressure, the rates were off by a mean factor of 18.1 in ωB97M-V, 19.8 in PBE0-D3(BJ) and 86.0 in r²SCAN-D4. As free-energy barriers, in ωB97M-V, 8 differences between them of over 0.2 eV (0.68 on average) were 29% off, and 100% had the right sign. So ωB97M-V missed our pass mark (tenfold, with differences under 50% off and 85% right in sign). No transition metal's rate was checked, nor the slowing at low pressure.", "searched": {"starts_of_the_molecule": 16, "channels_ranked_by_the_learned_potential": 6, "saddles_sought": 4, "saddles_that_it_found": 3}, "doubts": ["A molecule with a ring or a multiple bond often falls apart fastest by a shift of hydrogen, a retro-ene step or its ring's opening, which the total lacks.", "Some of these results are doubtful; see the notes after them."], "channels": [{"reaction": "cod → cyclo[CH2CHCHCH2CHCHCHCH] + H2", "how": "H moves from C to H through a ring of 6 atoms, and the bond between that H and C breaks", "products_less_the_molecule": {"enthalpy_at_298_K_kJ_per_mol": {"ωB97M-V": 110.1, "PBE0-D3(BJ)": 119.7, "r²SCAN-D4": 106.9, "ωB97M(2)": 110.2, "CCSD(T)": 105.6}, "agreement": "They agree on its sign, and span 14 kJ/mol, or 13% of ωB97M-V's.", "the_same_in_plane_waves": {"rev-vdW-DF2": 92.9, "r²SCAN+rVV10": 107.9, "optB88-vdW": 90.2, "RPBE": 85.8}, "PBE0-D3(BJ)_entropy_at_298_K_and_1_bar_J_per_mol_K": 123}, "saddle": {"notes": "It's the lowest of 16 tries with the learned potential, refined in PBE0-D3(BJ). Only the potential's own saddle, which lies close by, was followed downhill to both sides.", "over_the_molecule": {"enthalpy_at_298_K_kJ_per_mol": {"ωB97M-V": 284.0, "PBE0-D3(BJ)": 266.1, "r²SCAN-D4": 249.1, "ωB97M(2)": 284.8, "CCSD(T)": 278.7}, "agreement": "They agree on its sign, and span 36 kJ/mol, or 13% of ωB97M-V's.", "the_same_in_plane_waves": {"rev-vdW-DF2": 233.0, "r²SCAN+rVV10": 250.0, "optB88-vdW": 235.8, "RPBE": 244.1}, "PBE0-D3(BJ)_entropy_at_298_K_and_1_bar_J_per_mol_K": -10}, "in_PBE0-D3(BJ)": {"imaginary_wavenumber_cm⁻¹": 1016, "breaking": [{"bond": "C–H", "length_Å": 1.654, "PBE0_order": 0.29}, {"bond": "C–H", "length_Å": 1.654, "PBE0_order": 0.29}], "forming": [{"bond": "H–H", "length_Å": 0.896, "PBE0_order": 0.62}], "atoms_Å": "C 0.000 0.000 0.000; H 0.378 -0.834 -0.583; C 0.977 0.835 0.539; H 2.000 0.553 0.312; C 0.793 1.646 1.653; H -0.103 0.477 2.406; H 1.706 1.851 2.208; C -0.256 2.742 1.848; H 0.287 3.631 2.176; H -0.938 2.496 2.665; C -1.015 3.068 0.601; H -0.743 3.976 0.074; C -1.944 2.274 0.089; H -2.416 2.546 -0.849; C -2.333 0.966 0.702; H -3.249 0.609 0.224; H -2.582 1.091 1.758; C -1.288 -0.133 0.504; H -0.731 -0.059 2.059; H -1.746 -1.100 0.303"}}, "forward_rate_at_300_°C": {"log10_per_s_in_100_Pa_of_N2": {"ωB97M-V": -13.2, "PBE0-D3(BJ)": -11.6, "r²SCAN-D4": -10.1, "ωB97M(2)": -13.3, "CCSD(T)": -12.7}, "in_ωB97M-V": {"at_high_pressure": {"log10_per_s": -13.2, "Arrhenius_energy_kJ_per_mol": 290, "log10_of_the_prefactor_per_s": 13.2}, "log10_of_the_share_of_10_Pa_of_this_reactant_that_this_step_alone_would_split_at_equilibrium": -0.1}}}, {"reaction": "cod → cyclo[CH2CH2CHCHCH2CHCHCH] + H", "how": "a covalent bond breaks", "products_less_the_molecule": {"enthalpy_at_298_K_kJ_per_mol": {"ωB97M-V": 356.6, "PBE0-D3(BJ)": 336.7, "r²SCAN-D4": 326.8, "ωB97M(2)": 360.5, "CCSD(T)": 358.7}, "agreement": "They agree on its sign, and span 34 kJ/mol, or 9% of ωB97M-V's.", "the_same_in_plane_waves": {"rev-vdW-DF2": 344.1, "r²SCAN+rVV10": 327.1, "optB88-vdW": 341.1, "RPBE": 320.0}, "PBE0-D3(BJ)_entropy_at_298_K_and_1_bar_J_per_mol_K": 127}, "ceiling_on_the_forward_rate_at_300_°C": {"log10_per_s_in_100_Pa_of_N2": {"ωB97M-V": -15.1, "PBE0-D3(BJ)": -13.3, "r²SCAN-D4": -12.4, "ωB97M(2)": -15.5, "CCSD(T)": -15.3}, "in_ωB97M-V": {"at_high_pressure": {"log10_per_s": -15.1, "Arrhenius_energy_kJ_per_mol": 360, "log10_of_the_prefactor_per_s": 17.6}, "log10_of_the_share_of_10_Pa_of_this_reactant_that_this_step_alone_would_split_at_equilibrium": -10.8}}}, {"reaction": "cod → cyclo[CCH2CH2CHCHCH2CH2CH] + H", "how": "a covalent bond breaks", "products_less_the_molecule": {"enthalpy_at_298_K_kJ_per_mol": {"ωB97M-V": 436.2, "PBE0-D3(BJ)": 418.9, "r²SCAN-D4": 409.5, "ωB97M(2)": 438.9, "CCSD(T)": 436.6}, "agreement": "They agree on its sign, and span 29 kJ/mol, or 7% of ωB97M-V's.", "the_same_in_plane_waves": {"rev-vdW-DF2": 425.8, "r²SCAN+rVV10": 409.3, "optB88-vdW": 422.7, "RPBE": 401.3}, "PBE0-D3(BJ)_entropy_at_298_K_and_1_bar_J_per_mol_K": 127}, "ceiling_on_the_forward_rate_at_300_°C": {"log10_per_s_in_100_Pa_of_N2": {"ωB97M-V": -22.4, "PBE0-D3(BJ)": -20.8, "r²SCAN-D4": -19.9, "ωB97M(2)": -22.6, "CCSD(T)": -22.4}, "in_ωB97M-V": {"at_high_pressure": {"log10_per_s": -22.4, "Arrhenius_energy_kJ_per_mol": 439, "log10_of_the_prefactor_per_s": 17.7}, "log10_of_the_share_of_10_Pa_of_this_reactant_that_this_step_alone_would_split_at_equilibrium": -14.5}}}, {"reaction": "cod → cyclo[CCCH2CH2CHCHCH2CH2] + H2", "how": "an elimination", "products_less_the_molecule": {"enthalpy_at_298_K_kJ_per_mol": {"ωB97M-V": 201.4, "PBE0-D3(BJ)": 217.8, "r²SCAN-D4": 204.1, "ωB97M(2)": 195.4, "CCSD(T)": 192.2}, "agreement": "They agree on its sign, and span 26 kJ/mol, or 13% of ωB97M-V's.", "the_same_in_plane_waves": {"rev-vdW-DF2": 188.2, "r²SCAN+rVV10": 204.0, "optB88-vdW": 185.2, "RPBE": 181.1}, "PBE0-D3(BJ)_entropy_at_298_K_and_1_bar_J_per_mol_K": 125}, "saddle": "In 48 tries the learned potential found no saddle that joins these, which doesn't show that there is none. It has no rate."}], "these_channels_together": {"conditions": "10 Pa of the vapour in 100 Pa of N2. In ωB97M-V at 300 °C the fastest is cod → cyclo[CH2CHCHCH2CHCHCHCH] + H2, which has the rate of its saddle. It's for single molecules, with no oligomer counted.", "fastest_of_them_at_300_°C": "the same in every method", "log10_of_the_forward_rate_per_s": {"100 °C": {"ωB97M-V": -27.3, "PBE0-D3(BJ)": -24.8, "r²SCAN-D4": -22.5, "ωB97M(2)": -27.5, "CCSD(T)": -26.6}, "200 °C": {"ωB97M-V": -18.8, "PBE0-D3(BJ)": -16.8, "r²SCAN-D4": -15.0, "ωB97M(2)": -18.9, "CCSD(T)": -18.2}, "300 °C": {"ωB97M-V": -13.2, "PBE0-D3(BJ)": -11.6, "r²SCAN-D4": -10.1, "ωB97M(2)": -13.3, "CCSD(T)": -12.7}, "400 °C": {"ωB97M-V": -9.2, "PBE0-D3(BJ)": -7.8, "r²SCAN-D4": -6.6, "ωB97M(2)": -9.3, "CCSD(T)": -8.9}}, "spread_across_methods_in_powers_of_ten": {"100 °C": 5.0, "200 °C": 3.9, "300 °C": 3.2, "400 °C": 2.8}, "°C_at_which_the_forward_rate_reaches_0.01_per_s": {"ωB97M-V": 675, "PBE0-D3(BJ)": 620, "r²SCAN-D4": 585, "ωB97M(2)": 685, "CCSD(T)": 675}, "°C_at_which_cod → cyclo[CH2CHCHCH2CHCHCHCH] + H2_alone_would_split_1%_of_10_Pa_of_its_reactant_at_equilibrium": {"ωB97M-V": 125, "PBE0-D3(BJ)": 155, "r²SCAN-D4": 110, "ωB97M(2)": 125, "CCSD(T)": 105}}, "species": [{"species": "cod", "spin_in_ωB97M-V": "singlet", "in_PBE0-D3(BJ)": {"bond_lengths_Å": {"C–H": [1.09, 1.1], "C–C": [1.33, 1.5, 1.53]}, "dipole_moment_D": 0.24, "highest_filled_level_eV": -6.86, "orbital_gap_eV": 6.66, "zero_point_energy_kJ_per_mol": 474.7, "entropy_at_298_K_J_per_mol_K": 349, "atoms_Å": "C 0.000 0.000 0.000; H 0.542 -0.604 -0.724; C 0.739 0.800 0.763; H 1.810 0.787 0.573; C 0.301 1.754 1.836; H -0.476 1.320 2.462; H 1.148 1.934 2.502; C -0.153 3.109 1.292; H 0.690 3.571 0.765; H -0.362 3.780 2.135; C -1.325 3.129 0.363; H -1.431 4.064 -0.181; C -2.238 2.197 0.105; H -2.987 2.454 -0.639; C -2.364 0.813 0.674; H -3.401 0.489 0.560; H -2.170 0.803 1.745; C -1.480 -0.214 -0.034; H -1.699 -1.211 0.370; H -1.780 -0.263 -1.087"}}, {"species": "cyclo[CH2CH2CHCHCH2CHCHCH]", "spin_in_ωB97M-V": "doublet", "in_PBE0-D3(BJ)": {"bond_lengths_Å": {"C–H": [1.08, 1.09, 1.1], "C–C": [1.33, 1.38, 1.39, 1.49, 1.5, 1.52]}, "atoms_Å": "C 0.000 0.000 0.000; H -0.799 -0.722 -0.157; C -0.470 1.187 0.545; H -1.535 1.202 0.752; C 0.270 2.440 0.895; H -0.455 3.199 1.191; H 0.894 2.260 1.780; C 1.125 2.966 -0.220; H 0.702 3.748 -0.841; C 2.329 2.485 -0.498; H 2.879 2.885 -1.345; C 2.953 1.355 0.249; H 4.040 1.473 0.265; H 2.624 1.352 1.291; C 2.636 0.003 -0.380; H 3.246 -0.765 0.114; H 2.993 0.006 -1.419; C 1.230 -0.498 -0.395; H 1.173 -1.501 -0.810"}}, {"species": "H", "spin_in_ωB97M-V": "doublet"}, {"species": "cyclo[CCH2CH2CHCHCH2CH2CH]", "spin_in_ωB97M-V": "doublet", "in_PBE0-D3(BJ)": {"bond_lengths_Å": {"C–C": [1.3, 1.33, 1.46, 1.49, 1.51, 1.52, 1.54], "C–H": [1.09, 1.1]}, "atoms_Å": "C 0.000 0.000 0.000; C -0.401 -0.498 -1.138; H -1.417 -0.240 -1.451; C 0.300 -1.402 -2.124; H 0.184 -0.963 -3.121; H -0.248 -2.352 -2.156; C 1.780 -1.672 -1.871; H 2.175 -2.227 -2.726; H 2.308 -0.716 -1.845; C 2.036 -2.446 -0.619; H 1.960 -3.528 -0.692; C 2.312 -1.908 0.564; H 2.449 -2.565 1.418; C 2.371 -0.438 0.821; H 2.991 -0.229 1.696; H 2.824 0.086 -0.023; C 0.972 0.164 1.075; H 1.085 1.231 1.297; H 0.553 -0.287 1.983"}}, {"species": "cyclo[CH2CHCHCH2CHCHCHCH]", "spin_in_ωB97M-V": "singlet", "in_PBE0-D3(BJ)": {"bond_lengths_Å": {"C–H": [1.09, 1.1], "C–C": [1.33, 1.46, 1.5, 1.51]}, "atoms_Å": "C 0.000 0.000 0.000; H -1.066 0.044 0.207; C 0.848 -0.788 0.888; H 0.597 -1.834 1.049; C 1.906 -0.269 1.512; H 2.530 -0.921 2.115; C 2.251 1.193 1.514; H 2.771 1.422 2.447; H 1.319 1.768 1.528; C 3.091 1.694 0.370; H 3.905 2.359 0.642; C 2.920 1.444 -0.924; H 3.607 1.922 -1.615; C 1.899 0.531 -1.549; H 1.903 0.699 -2.627; H 2.230 -0.502 -1.395; C 0.487 0.655 -1.055; H -0.186 1.271 -1.645"}}, {"species": "H2", "spin_in_ωB97M-V": "singlet", "in_PBE0-D3(BJ)": {"bond_lengths_Å": {"H–H": [0.74]}, "atoms_Å": "H 0.000 0.000 0.000; H -0.017 0.678 -0.309"}}, {"species": "cyclo[CCCH2CH2CHCHCH2CH2]", "spin_in_ωB97M-V": "singlet", "in_PBE0-D3(BJ)": {"bond_lengths_Å": {"C–C": [1.2, 1.33, 1.46, 1.5, 1.55], "C–H": [1.09]}, "atoms_Å": "C 0.000 0.000 0.000; C -0.222 -0.624 1.003; C -0.342 -0.775 2.446; H -1.389 -0.889 2.744; H 0.198 -1.644 2.829; C 0.257 0.527 3.030; H 1.317 0.546 2.763; H 0.197 0.495 4.121; C -0.432 1.764 2.521; H -1.261 2.112 3.132; C -0.186 2.456 1.408; H -0.836 3.305 1.214; C 0.851 2.194 0.350; H 1.752 1.768 0.798; H 1.137 3.137 -0.125; C 0.362 1.203 -0.734; H 1.151 1.031 -1.471; H -0.499 1.609 -1.273"}}], "relaxed_again_in_plane_waves": {"method": "From the same search, relaxed in rev-vdW-DF2 with the spin held, and with vibrations by finite differences. Its entropy is harmonic, at 1 bar, with softer modes raised to 50 cm⁻¹.", "species": [{"species": "cod", "in_rev-vdW-DF2": {"spin": "singlet", "entropy_at_298_K_J_per_mol_K": 349, "wavenumbers_cm⁻¹_(imaginary_as_negative)": "77 215 224 260 328 343 457 490 640 644 698 714 790 816 832 893 894 966 966 986 992 1001 1070 1075 1134 1176 1192 1221 1260 1266 1301 1307 1340 1347 1389 1392 1414 1419 1438 1477 1664 1669 2896 2897 2922 2924 2952 2954 2995 3017 3021 3029 3043 3046"}}]}, "notes_on_the_results": {"doubts": ["The total lacks cod → cyclo[CCCH2CH2CHCHCH2CH2] + H2, which has no rate but may be faster."]}, "run_times": ["search over shapes, conformers and spins, with the learned potential OrbMol-v2, 6 runs (2 to 20 atoms): 13 to 64 s each on 4 vCPUs (AMD EPYC).", "rev-vdW-DF2 relaxations and vibrations in plane waves, in the DFT code (20 atoms): 1,003 s on 8 vCPUs (AMD EPYC).", "single points in four functionals in plane waves, in the DFT code, 9 runs (1 to 20 atoms): 44 to 174 s each on 8 vCPUs (AMD EPYC).", "PBE0-D3(BJ) relaxations and vibrations, in the DFT code, 5 runs (18 to 20 atoms): 38 to 118 s each on 8 vCPUs (AMD EPYC).", "single points in four functionals, with PBE0's charges and bond orders, in the DFT code, 6 runs (18 to 20 atoms): 65 to 87 s each on 8 vCPUs (AMD EPYC).", "survey of the ways to fall apart, with the learned potential OrbMol-v2 (20 atoms): 32 s on 4 vCPUs (AMD EPYC).", "CCSD(T) in a triple-zeta basis, and MP2 in a quadruple-zeta one, in the DFT code, 4 runs (18 to 20 atoms): 200 to 397 s each on 16 vCPUs (AMD EPYC).", "CCSD(T) in a triple-zeta basis, and MP2 in a quadruple-zeta one, in the DFT code, in which at least one calculation stopped for want of memory, 2 runs (19 atoms): 182 to 216 s each on 16 vCPUs (AMD EPYC).", "CCSD(T) in a triple-zeta basis, and MP2 in a quadruple-zeta one, in the DFT code, 2 runs (19 atoms): 746 to 762 s each on 32 vCPUs (AMD EPYC).", "PBE0-D3(BJ) relaxations and vibrations, in the DFT code, 2 runs (1 to 2 atoms): 3 to 4 s each on 4 vCPUs (AMD EPYC).", "single points in four functionals, with PBE0's charges and bond orders, in the DFT code, 2 runs (1 to 2 atoms): 4 to 6 s each on 4 vCPUs (AMD EPYC).", "CCSD(T) in a triple-zeta basis, and MP2 in a quadruple-zeta one, in the DFT code, 2 runs (1 to 2 atoms): 2 to 3 s each on 4 vCPUs (AMD EPYC).", "search for a saddle point, with the learned potential OrbMol-v2, 4 runs (20 atoms): 127 to 503 s each on 4 vCPUs (AMD EPYC, Intel Xeon).", "PBE0-D3(BJ) saddle search and vibrations, in the DFT code (20 atoms): 101 s on 8 vCPUs (AMD EPYC)."]}